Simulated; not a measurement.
{"formula": "SrSc2Se4", "space_group": "Pnma", "property": "effective masses", "method": {"name": "r²SCAN+rVV10 without spin–orbit coupling or phonons, as the bare bands' conductivity masses, averaged over each edge's carriers at 300 K", "program": "The DFT code and BoltzTraP2 26.3.1", "known_error": "In our tests against HSE06 with spin–orbit coupling, r²SCAN's mean masses were 8% off for the electrons of 12 semiconductors and 13% off for the holes of nine, which were mostly too light."}, "notes": ["A carrier's mass is the harmonic mean over directions.", "The distance to the next band is the least at one k-point, among the states within 0.1 eV of the edge.", "The remaining notes are on the crystal's structure and ground state.", "The gap in r²SCAN+rVV10 is typically 20 to 30% too narrow, by our tests."], "structure": {"cell": {"a": 12.181, "b": 3.941, "c": 14.275}, "sites": [["Sr", "4c", 0.238, 0.25, 0.1691], ["Sc", "4c", 0.0574, 0.25, 0.3901], ["Sc", "4c", 0.0819, 0.25, 0.9031], ["Se", "4c", 0.0899, 0.25, 0.5747], ["Se", "4c", 0.2969, 0.25, 0.8406], ["Se", "4c", 0.3759, 0.25, 0.5287], ["Se", "4c", 0.4709, 0.25, 0.2846]], "relaxed_in": "r²SCAN+rVV10", "starting_structure": "a calculated one from the Alexandria database"}, "values": {"electron_mass_mₑ": 0.64, "electron_masses_by_direction_mₑ": {"along b": 0.33, "along c": 0.97, "along a": 1.5}, "electron_density_of_states_mass_mₑ": 0.76, "effective_density_of_conduction_states_at_300_K_per_cm3": 1.7e+19, "conduction_bottom_at": "Γ", "distance_to_the_next_conduction_band_eV": 0.17, "hole_mass_mₑ": 0.6, "hole_masses_by_direction_mₑ": {"along a": 0.28, "along c": 1.1, "along b": 1.9}, "hole_density_of_states_mass_mₑ": 0.98, "effective_density_of_valence_states_at_300_K_per_cm3": 2.4e+19, "valence_top_at": "Γ", "distance_to_the_next_valence_band_eV": 0.12}, "ground_state": {"method": "r²SCAN+rVV10", "program": "dft", "energy_above_hull_meV_per_atom": 0, "magnetic_order": "none"}, "run_times": {"this_property": ["r²SCAN+rVV10 single point with band energies, 6 runs (28 atoms, 12 k-points): from 20 s (bands at 28 k-points) to 3.4 min (bands at 320 k-points) on 16 vCPUs (AMD EPYC), summing to 11 min.", "r²SCAN+rVV10 single point with band energies (28 atoms, 12 k-points, bands at 1 k-point): 25 s on 4 vCPUs (AMD EPYC).", "BoltzTraP2, band interpolation and Boltzmann transport (28 atoms, 11 bands, 539 irreducible k-points): 15 s on 4 vCPUs (AMD EPYC).", "Together these used 2.9 vCPU-hours."]}}